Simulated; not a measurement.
{"material": "monolayer MoSSe (S side down) on TaN(110)", "family": "contacts to monolayer semiconductors", "design": {"channel": "S-down-MoSSe", "contact": "TaN", "face": "(110)"}, "system": "monolayer MoSSe (S side down) on TaN(110)", "channel": "MoSSe (S side down)", "contact": "TaN", "contact_structure": "rock salt", "contact_face": "(110)", "method": "One unstrained sheet on a slab of the contact, relaxed in r²SCAN+rVV10 by our DFT code, with 0.1 eV of Gaussian smearing, from a structure that the learned potential PET-MAD had chosen and relaxed. The free sheet's HSE06 band edges, with spin–orbit shifts from r²SCAN in VASP, are placed by the electrostatic potential at the sheet's innermost atoms. The values are the cells' weighted mean.", "check_against_measurements": {"summary": "Against published spectra of 18 monolayers on clean conductors (such as those of Bruix et al.), hole barriers were 0.20 eV off (root mean square, and 0.64 at worst), and the change from one channel to another 0.13 eV off, while three monolayer transistors' electron barriers (Xing et al. and Liu et al.) were 0.16 to 0.63 eV under the calculated ones. The change from one contact to another is much less sure: in those spectra it was 0.23 eV off, no better than predicting no change (0.20), and in devices, mostly of thicker flakes that were calculated as one sheet, it was 0.34 eV off against 0.42, a gain that rests on one laboratory's series, with only 5 of 14 large calculated changes measured at half their size or more. One more measured contact gave no result, as its relaxation didn't settle. A later comparison, with one spectrum each of MoSSe, WSSe, PtTe₂, phosphorene, arsenene and PbI₂ (such as that of Sakano et al.), was worse: their hole barriers were 0.38 eV off (0.73 for phosphorene), and a change of channel 0.41 eV, against 0.73 for predicting none. Beyond those, only the dichalcogenides of Mo and W, PtSe₂, InSe and GaSe were compared. The other properties, the metallic compounds and most of the other contacts weren't.", "properties": {"electron barrier": {"bar": "missed, with an error of 0.23 eV in a change of contact in spectra, against 0.20 for predicting no change, though it met the bar in devices and, over all the spectra, for a change of channel", "least_change_taken_as_resolved": "0.45 eV"}, "hole barrier": {"bar": "missed, with an error of 0.23 eV in a change of contact in spectra, against 0.20 for predicting no change, though it met the bar in devices and, over all the spectra, for a change of channel", "least_change_taken_as_resolved": "0.45 eV"}}, "failed": {"a barrier's change between two contacts, against spectra": "an error in a change of 0.23 eV, against a bar of 0.40 and 0.20 for predicting no change, though it beat that against devices"}}, "limits": "This is an ideal, clean and static contact to an undoped sheet, unlike a metal that is evaporated straight onto one. The free sheet's edges are moved rigidly, which leaves out the contact's screening of the gap and the mixing of their states. Barriers read from transistors can be far lower. Only pure Fe, Co and Ni have spin, and no charge density wave is looked for, though a contact's free top layer can relax into one. The sheet can shift one thin slab's work function by up to about 0.3 eV.", "notes": ["its edges are moved with the potential at its middle, so once carriers enter a band that lies on one side, the barriers can be off by about 0.3 eV"], "caution": "Some of these results are doubtful; see the notes after them.", "definitions": "The electron barrier is the sheet's conduction edge less the Fermi level, and the hole barrier the Fermi level less its valence edge. The spacing is between the two facing planes of atoms. The work of separation parts the two without letting either relax.", "free_sheet": {"structure": "Janus 2H", "lattice_A": [3.237, 3.237], "ionisation_energy_eV": 6.376, "electron_affinity_eV": 4.429}, "values": {"electron_barrier_eV": 0.649, "hole_barrier_eV": 1.298, "work_function_of_slab_underside_eV": 4.332, "vacuum_level_change_on_adding_sheet_eV": -0.031, "rigid_work_of_separation_J_per_m2": 1.828, "spacing_between_outer_planes_A": 2.469}, "cells": [{"contact_thickness": "6 planes", "contact_strains": [0.0434, -0.0416], "area_A2": 54.43, "weight": 0.5, "values": {"electron_barrier_eV": 0.588, "hole_barrier_eV": 1.36, "work_function_of_slab_underside_eV": 4.186, "vacuum_level_change_on_adding_sheet_eV": 0.056, "rigid_work_of_separation_J_per_m2": 1.733, "spacing_between_outer_planes_A": 2.478}, "largest_force_eV_per_A": 0.031, "structure_from_learned_potential": {"cell_A": [[3.237, 0.0, 0.0], [0.0, 16.818, 0.0], [0.0, 0.0, 27.642]], "symbols": ["Mo", "S", "Se", "Mo", "S", "Se", "Mo", "S", "Se", "Mo", "S", "Se", "Mo", "S", "Se", "Mo", "S", "Se", "Ta", "Ta", "Ta", "Ta", "N", "N", "N", "N", "Ta", "Ta", "Ta", "Ta", "N", "N", "N", "N", "Ta", "Ta", "Ta", "Ta", "N", "N", "N", "N", "Ta", "Ta", "Ta", "Ta", "N", "N", "N", "N", "Ta", "Ta", "Ta", "Ta", "N", "N", "N", "N", "Ta", "Ta", "Ta", "Ta", "N", "N", "N", "N"], "positions_A": [[1.611, 6.297, 18.377], [1.617, 8.332, 16.7], [1.614, 8.395, 19.834], [3.232, 9.578, 18.321], [3.233, 11.602, 17.059], [3.233, 11.079, 20.326], [1.613, 12.187, 18.742], [1.615, 14.141, 17.394], [1.615, 13.943, 20.557], [3.232, 14.992, 18.924], [3.23, 16.804, 17.301], [3.23, 16.806, 20.642], [1.611, 17.687, 18.919], [1.615, 19.469, 17.381], [1.614, 19.633, 20.558], [3.231, 20.478, 18.821], [3.231, 21.989, 16.998], [3.231, 22.535, 20.228], [-0.002, 12.566, 14.618], [-0.002, 8.396, 14.635], [-0.002, 4.252, 14.598], [-0.003, -0.012, 14.699], [-0.003, 2.126, 14.765], [-0.003, 14.677, 14.769], [-0.001, 10.457, 14.606], [-0.002, 6.344, 14.626], [1.615, 14.714, 13.43], [1.616, 10.52, 13.321], [1.616, 6.296, 13.32], [1.615, 2.094, 13.431], [1.617, 4.178, 13.104], [1.618, -0.004, 13.161], [1.617, 12.631, 13.119], [1.619, 8.409, 13.07], [0.0, 0.0, 11.518], [0.0, 12.614, 11.518], [0.0, 8.409, 11.518], [0.0, 4.204, 11.518], [0.0, 6.307, 11.757], [0.0, 2.102, 11.757], [0.0, 14.716, 11.757], [0.0, 10.511, 11.757], [1.618, 2.102, 10.244], [1.618, 14.716, 10.244], [1.618, 10.511, 10.244], [1.618, 6.307, 10.244], [1.618, 8.409, 9.996], [1.618, 4.204, 9.996], [1.618, 16.818, 9.996], [1.618, 12.614, 9.996], [3.237, 4.204, 8.372], [3.237, 0.0, 8.372], [3.237, 12.614, 8.372], [3.237, 8.409, 8.372], [0.0, 10.511, 8.671], [0.0, 6.307, 8.671], [0.0, 2.102, 8.671], [0.0, 14.716, 8.671], [1.618, 6.307, 7.22], [1.618, 2.102, 7.22], [1.618, 14.716, 7.22], [1.618, 10.511, 7.22], [1.618, 12.614, 7.0], [1.618, 8.409, 7.0], [1.618, 4.204, 7.0], [1.618, 16.818, 7.0]]}, "structure_after_dft": {"cell_A": [[3.237, 0.0, 0.0], [0.0, 16.818, 0.0], [0.0, 0.0, 27.642]], "symbols": ["Mo", "S", "Se", "Mo", "S", "Se", "Mo", "S", "Se", "Mo", "S", "Se", "Mo", "S", "Se", "Mo", "S", "Se", "Ta", "Ta", "Ta", "Ta", "N", "N", "N", "N", "Ta", "Ta", "Ta", "Ta", "N", "N", "N", "N", "Ta", "Ta", "Ta", "Ta", "N", "N", "N", "N", "Ta", "Ta", "Ta", "Ta", "N", "N", "N", "N", "Ta", "Ta", "Ta", "Ta", "N", "N", "N", "N", "Ta", "Ta", "Ta", "Ta", "N", "N", "N", "N"], "positions_A": [[1.617, 6.294, 18.377], [1.617, 8.306, 16.767], [1.617, 8.392, 19.849], [3.235, 9.55, 18.267], [3.235, 11.605, 17.052], [3.235, 11.056, 20.282], [1.617, 12.223, 18.726], [1.617, 14.144, 17.357], [1.617, 13.922, 20.574], [3.235, 14.948, 18.908], [3.235, 16.777, 17.336], [3.235, 16.772, 20.63], [1.617, 17.682, 18.925], [1.617, 19.434, 17.359], [1.617, 19.595, 20.589], [3.235, 20.398, 18.819], [3.235, 21.963, 17.041], [3.235, 22.488, 20.196], [-0.0, 12.474, 14.599], [-0.0, 8.416, 14.582], [-0.0, 4.375, 14.607], [-0.0, -0.038, 14.696], [-0.0, 2.171, 14.749], [-0.0, 14.629, 14.77], [-0.0, 10.416, 14.682], [-0.0, 6.418, 14.708], [1.618, 14.782, 13.536], [1.618, 10.587, 13.375], [1.618, 6.228, 13.384], [1.618, 2.044, 13.563], [1.618, 4.08, 13.101], [1.618, 0.015, 13.166], [1.618, 12.734, 13.095], [1.618, 8.407, 13.105], [0.0, 0.0, 11.544], [0.0, 12.614, 11.544], [0.0, 8.409, 11.544], [0.0, 4.204, 11.544], [0.0, 6.307, 11.741], [0.0, 2.102, 11.741], [0.0, 14.716, 11.741], [0.0, 10.511, 11.741], [1.618, 2.102, 10.212], [1.618, 14.716, 10.212], [1.618, 10.511, 10.212], [1.618, 6.307, 10.212], [1.618, 8.409, 10.003], [1.618, 4.204, 10.003], [1.618, 16.818, 10.003], [1.618, 12.614, 10.003], [3.237, 4.204, 8.326], [3.237, 0.0, 8.326], [3.237, 12.614, 8.326], [3.237, 8.409, 8.326], [0.0, 10.511, 8.642], [0.0, 6.307, 8.642], [0.0, 2.102, 8.642], [0.0, 14.716, 8.642], [1.618, 6.307, 7.233], [1.618, 2.102, 7.233], [1.618, 14.716, 7.233], [1.618, 10.511, 7.233], [1.618, 12.614, 6.971], [1.618, 8.409, 6.971], [1.618, 4.204, 6.971], [1.618, 16.818, 6.971]]}}, {"contact_thickness": "7 planes", "contact_strains": [0.0434, -0.0416], "area_A2": 54.43, "weight": 0.5, "values": {"electron_barrier_eV": 0.711, "hole_barrier_eV": 1.237, "work_function_of_slab_underside_eV": 4.479, "vacuum_level_change_on_adding_sheet_eV": -0.117, "rigid_work_of_separation_J_per_m2": 1.922, "spacing_between_outer_planes_A": 2.459}, "largest_force_eV_per_A": 0.032, "structure_from_learned_potential": {"cell_A": [[3.237, 0.0, 0.0], [0.0, 16.818, 0.0], [0.0, 0.0, 29.205]], "symbols": ["Mo", "S", "Se", "Mo", "S", "Se", "Mo", "S", "Se", "Mo", "S", "Se", "Mo", "S", "Se", "Mo", "S", "Se", "Ta", "Ta", "Ta", "Ta", "N", "N", "N", "N", "Ta", "Ta", "Ta", "Ta", "N", "N", "N", "N", "Ta", "Ta", "Ta", "Ta", "N", "N", "N", "N", "Ta", "Ta", "Ta", "Ta", "N", "N", "N", "N", "Ta", "Ta", "Ta", "Ta", "N", "N", "N", "N", "Ta", "Ta", "Ta", "Ta", "N", "N", "N", "N", "Ta", "Ta", "Ta", "Ta", "N", "N", "N", "N"], "positions_A": [[3.233, 16.282, 20.39], [3.231, 17.788, 18.565], [3.232, 18.337, 21.799], [4.848, 18.912, 19.947], [4.854, 20.947, 18.268], [4.853, 21.015, 21.402], [3.234, 22.204, 19.893], [3.234, 24.223, 18.622], [3.234, 23.701, 21.897], [4.852, 24.806, 20.309], [4.854, 26.759, 18.959], [4.854, 26.564, 22.121], [3.235, 27.612, 20.487], [3.233, 29.424, 18.861], [3.233, 29.426, 22.205], [4.851, 30.307, 20.484], [4.853, 32.092, 18.95], [4.852, 32.251, 22.126], [-0.001, 12.606, 16.284], [-0.001, 8.365, 16.201], [-0.001, 4.194, 16.231], [-0.001, 0.043, 16.18], [-0.002, 2.142, 16.199], [-0.002, 14.74, 16.337], [-0.002, 10.476, 16.338], [-0.001, 6.252, 16.179], [1.616, 14.71, 14.974], [1.616, 10.507, 14.974], [1.616, 6.312, 14.873], [1.616, 2.094, 14.874], [1.619, 4.204, 14.647], [1.617, -0.02, 14.678], [1.619, 12.61, 14.731], [1.617, 8.422, 14.691], [0.0, 0.0, 13.064], [0.0, 12.614, 13.064], [0.0, 8.409, 13.064], [0.0, 4.204, 13.064], [0.0, 6.307, 13.353], [0.0, 2.102, 13.353], [0.0, 14.716, 13.353], [0.0, 10.511, 13.353], [1.618, 2.102, 11.854], [1.618, 14.716, 11.854], [1.618, 10.511, 11.854], [1.618, 6.307, 11.854], [1.618, 8.409, 11.515], [1.618, 4.204, 11.515], [1.618, 16.818, 11.515], [1.618, 12.614, 11.515], [3.237, 4.204, 10.036], [3.237, 0.0, 10.036], [3.237, 12.614, 10.036], [3.237, 8.409, 10.036], [0.0, 10.511, 10.153], [0.0, 6.307, 10.153], [0.0, 2.102, 10.153], [0.0, 14.716, 10.153], [1.618, 6.307, 8.372], [1.618, 2.102, 8.372], [1.618, 14.716, 8.372], [1.618, 10.511, 8.372], [1.618, 12.614, 8.611], [1.618, 8.409, 8.611], [1.618, 4.204, 8.611], [1.618, 16.818, 8.611], [0.0, 8.409, 7.217], [0.0, 4.204, 7.217], [0.0, 16.818, 7.217], [0.0, 12.614, 7.217], [3.237, 14.716, 7.0], [3.237, 10.511, 7.0], [3.237, 6.307, 7.0], [3.237, 2.102, 7.0]]}, "structure_after_dft": {"cell_A": [[3.237, 0.0, 0.0], [0.0, 16.818, 0.0], [0.0, 0.0, 29.205]], "symbols": ["Mo", "S", "Se", "Mo", "S", "Se", "Mo", "S", "Se", "Mo", "S", "Se", "Mo", "S", "Se", "Mo", "S", "Se", "Ta", "Ta", "Ta", "Ta", "N", "N", "N", "N", "Ta", "Ta", "Ta", "Ta", "N", "N", "N", "N", "Ta", "Ta", "Ta", "Ta", "N", "N", "N", "N", "Ta", "Ta", "Ta", "Ta", "N", "N", "N", "N", "Ta", "Ta", "Ta", "Ta", "N", "N", "N", "N", "Ta", "Ta", "Ta", "Ta", "N", "N", "N", "N", "Ta", "Ta", "Ta", "Ta", "N", "N", "N", "N"], "positions_A": [[3.236, 16.148, 20.421], [3.236, 17.695, 18.634], [3.237, 18.254, 21.784], [4.855, 18.852, 19.961], [4.855, 20.876, 18.33], [4.855, 20.983, 21.385], [3.236, 22.191, 19.821], [3.236, 24.235, 18.597], [3.236, 23.641, 21.853], [4.855, 24.813, 20.294], [4.855, 26.756, 18.966], [4.855, 26.49, 22.17], [3.237, 27.541, 20.521], [3.236, 29.366, 18.946], [3.237, 29.353, 22.252], [4.855, 30.261, 20.544], [4.855, 31.997, 18.965], [4.855, 32.18, 22.2], [-0.0, 12.491, 16.351], [-0.0, 8.46, 16.198], [-0.0, 4.158, 16.26], [-0.0, 0.187, 16.205], [-0.0, 2.19, 16.344], [-0.0, 14.732, 16.265], [-0.0, 10.483, 16.458], [-0.0, 6.26, 16.161], [1.618, 14.701, 15.098], [1.618, 10.518, 15.032], [1.618, 6.352, 14.949], [1.618, 2.069, 14.962], [1.618, 4.224, 14.679], [1.618, -0.074, 14.66], [1.618, 12.641, 14.736], [1.618, 8.424, 14.663], [0.0, 0.0, 13.077], [0.0, 12.614, 13.077], [0.0, 8.409, 13.077], [0.0, 4.204, 13.077], [0.0, 6.307, 13.36], [0.0, 2.102, 13.36], [0.0, 14.716, 13.36], [0.0, 10.511, 13.36], [1.618, 2.102, 11.807], [1.618, 14.716, 11.807], [1.618, 10.511, 11.807], [1.618, 6.307, 11.807], [1.618, 8.409, 11.507], [1.618, 4.204, 11.507], [1.618, 16.818, 11.507], [1.618, 12.614, 11.507], [3.237, 4.204, 9.978], [3.237, 0.0, 9.978], [3.237, 12.614, 9.978], [3.237, 8.409, 9.978], [0.0, 10.511, 10.213], [0.0, 6.307, 10.213], [0.0, 2.102, 10.213], [0.0, 14.716, 10.213], [1.618, 6.307, 8.567], [1.618, 2.102, 8.567], [1.618, 14.716, 8.567], [1.618, 10.511, 8.567], [1.618, 12.614, 8.478], [1.618, 8.409, 8.478], [1.618, 4.204, 8.478], [1.618, 16.818, 8.478], [0.0, 8.409, 7.185], [0.0, 4.204, 7.185], [0.0, 16.818, 7.185], [0.0, 12.614, 7.185], [3.237, 14.716, 7.068], [3.237, 10.511, 7.068], [3.237, 6.307, 7.068], [3.237, 2.102, 7.068]]}}], "notes_on_the_results": {"notes": ["in the first cell, the atoms of the sheet's lowest plane lie from 2.09 to 2.69 Å over the contact's top plane, and the barriers are means over places that differ by up to 0.30 eV", "in the second cell, the atoms of the sheet's lowest plane lie from 2.05 to 2.69 Å over the contact's top plane, and the barriers are means over places that differ by up to 0.32 eV", "the sheet is polar, so its ionisation energy and affinity are those of the side that faces the contact; on the free sheet's far side the vacuum level differs from that side's by −0.74 eV, in r²SCAN", "the sheet is chemically bound, by over 1 J/m², so mixed states may lie in its gap, and the barriers only say where the free sheet's edges would lie"]}, "run_times": ["starting structure from the learned potential PET-MAD, 2 runs (66 to 74 atoms): 65 to 72 s each on 16 vCPUs (AMD EPYC).", "r²SCAN+rVV10 relaxation in our DFT code, 2 runs (66 to 74 atoms): 1,029 to 1,040 s each on 16 vCPUs (AMD EPYC, Intel Xeon).", "r²SCAN+rVV10 single point in our DFT code (66 atoms): 126 s on 16 vCPUs (AMD EPYC).", "r²SCAN+rVV10 single points on the whole and its two parts in our DFT code, 2 runs (66 to 74 atoms): 172 to 213 s each on 16 vCPUs (AMD EPYC).", "r²SCAN+rVV10 single point in our DFT code (74 atoms): 85 s on 60 vCPUs (AMD EPYC)."]}